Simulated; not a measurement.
{"formula": "Pt3Ag7", "space_group": "C2/m", "property": "plasma frequency and Fermi velocity", "method": {"name": "r²SCAN", "program": "The DFT code and BoltzTraP2 26.3.1", "known_error": "In our tests on 28 metals, its plasma frequencies missed the measured ones by 13% in the median and were mostly too high, most of all in the magnets Fe and FeSn, at 1.7 and 2.6 times the measured."}, "notes": ["BoltzTraP2 interpolated the bands from 2731 irreducible k-points. The sums over the Fermi surface are at 300 K, without spin–orbit coupling. The plasma frequency is Drude's, unscreened. All electrons are taken to have one mean free path λ, which isn't calculated. Correlations that make electrons heavier are left out."], "values": {"plasma_frequency_eV": 5.69, "rms_fermi_velocity_1e5_m_per_s": 8.07, "resistivity_times_mean_free_path_1e-16_ohm_m2": 13.2, "lowest_plasma_frequency_eV": 5.4, "highest_plasma_frequency_eV": 6.0, "resistivity_times_mean_free_path_along_best_axis_1e-16_ohm_m2": 11.8, "resistivity_times_mean_free_path_along_worst_axis_1e-16_ohm_m2": 14.8}, "structure": {"cell": {"a": 14.556, "b": 4.062, "c": 5.706, "beta": 101.54}, "sites": [["Pt", "2a", 0, 0, 0], ["Pt", "4i", 0.2013, 0, 0.5944], ["Ag", "2c", 0, 0, 0.5], ["Ag", "4i", 0.1999, 0, 0.098], ["Ag", "4i", 0.3999, 0, 0.202], ["Ag", "4i", 0.3995, 0, 0.7014]], "relaxed_in": "r²SCAN", "starting_structure": "a calculated one from the Alexandria database"}, "ground_state": {"method": "r²SCAN", "program": "dft", "energy_above_hull_meV_per_atom": 44, "magnetic_order": "none"}, "notes_on_the_results": {"notes": ["The plasma frequency is 6.00 eV at 28° from c, 5.64 along b and 5.40 at 17° from [101], with a root mean square of 5.69. On their own k-mesh, these sums have 0.31 states per eV and atom at the Fermi level.", "The resistivity times λ is 11.8 × 10⁻¹⁶ Ω m² at 23° from [10−1], 13.5 along b and 14.8 at 25° from [101], with a harmonic mean of 13.2."]}, "run_times": {"this_property": ["r²SCAN single point with band energies, 9 runs (10 atoms, 280 k-points): from 9 s (bands at 384 k-points) to 57 s (bands at 910 k-points) on 16 vCPUs, summing to 4.9 min.", "BoltzTraP2, band interpolation and Boltzmann transport, 4 runs (10 atoms, 5 bands): from 8 s (128 irreducible k-points) to 41 s (2,731 irreducible k-points) on 4 vCPUs (AMD EPYC), summing to 71 s.", "Together these used 83 vCPU-minutes."]}}